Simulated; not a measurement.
{"formula": "NaOCN", "space_group": "R3m", "property": "second-order optical susceptibility", "method": {"name": "r²SCAN perturbation theory to third order, for the electrons at low frequency with the ions held", "program": "The DFT code, with our own scripts for the figures over directions", "known_error": "In our tests on 17 crystals with gaps over 1.5 eV in r²SCAN, a main entry was typically 15% from the one measured with infrared light and at worst 3 times it, in NaNO₂, and small entries were far rougher."}, "notes": ["The response has local fields but no excitons, and keeps r²SCAN's own gap, which is about 5.0 eV on its k-mesh, though a mesh can miss the band edges.", "d is half of χ⁽²⁾, in Voigt's notation with x along a and z along c. Symmetry, and Kleinman's at low frequency, gives the entries that aren't listed, and all change sign in the inverted crystal.", "A powder's d is Kurtz and Perry's root mean square over orientations, which ignores phase matching. The largest d is a size, without its sign.", "Miller's ratio is the powder's d over the cube of the mean linear susceptibility.", "The CN groups are held in one orientation here. In a real crystal such groups often turn or are disordered, which can average their share of the effect away.", "The remaining notes are on the crystal's structure and ground state.", "A real form can lie above another if it is made at high pressure or temperature. DFT can also misrank two forms, as r²SCAN puts rutile above anatase, and hcp Co above bcc.", "The gap in r²SCAN is typically 20 to 30% too narrow, by our tests."], "caution": "The crystal's structure or ground state is in some doubt; see the notes after the results.", "structure": {"cell": {"a": 3.581, "c": 15.058}, "sites": [["Na", "3a", 0, 0, 0], ["C", "3a", 0, 0, 0.4961], ["O", "3a", 0, 0, 0.577], ["N", "3a", 0, 0, 0.4176]], "relaxed_in": "r²SCAN", "starting_structure": "a calculated one from the Materials Project"}, "values": {"powder_d_pm_per_V": 0.86, "largest_d_with_pump_and_harmonic_polarised_alike_pm_per_V": 1.79, "light_polarised_for_that_d": "along c", "d_pm_per_V": {"d33": 1.79, "d31": 0.24, "d22": -0.06}, "refractive_indices_for_light_polarised": {"across c": 1.377, "along c": 1.621}, "miller_ratio_pm_per_V": 0.582}, "measured": ["Measured: refractive index 1.389 (F5_1 type, at 589 nm, in the basal plane).", "Measured: refractive index 1.627 (F5_1 type, at 589 nm, along c).", "Measured: refractive index 1.629 (powder, at 589 nm, along c, grain immersion)."], "ground_state": {"method": "r²SCAN", "program": "dft", "energy_above_hull_meV_per_atom": 79, "magnetic_order": "none"}, "notes_on_the_results": {"notes": ["The remaining notes are on the crystal's structure and ground state.", "In a separate calculation of its elastic constants at 0 K, a strain lowered the structure's energy, so it came out mechanically unstable. These values are for it undistorted.", "The crystal lies 79 meV per atom above another structure of this formula, one from our own calculations in space group R-3c."]}, "run_times": {"this_property": ["r²SCAN DFPT Raman tensors and χ⁽²⁾ with their ground state (4 atoms, 5×5×5 k-mesh, 6×6×6 k-mesh for the density and further k-points of its own for the field's response): 8 s on 16 vCPUs (Intel Xeon)."]}}